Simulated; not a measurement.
{"formula": "Ag3(AsO4)2", "space_group": "P-1", "property": "orbital make-up of the electronic states", "method": {"name": "r²SCAN, with Löwdin's projections of the states", "program": "our DFT code", "known_error": "In our tests on 61 crystals, our DFT code and VASP agreed within 0.05 eV on a centre and 1 point on a share nine times in ten, but another choice of orbitals often changes a share by 10 to 60% of itself, and typically moves a centre by 0.1 eV, or by 0.3 for an early metal's d and 0.7 for a metal's p."}, "notes": ["Our DFT code projects the states on free atoms' orbitals, made orthogonal by Löwdin's method, and our own script averages over energy, so counts and shares are approximate.", "A shell's centre is the mean energy of the middle 80% of its filled states, over all its element's atoms, and its marks are the means around their 10% and 90% points. Its count includes its share of the bonds, so a formally empty shell has one too.", "What a shell has below the lowest energy that is counted, as in the 2s bands of N, O and F, is left out, so its count can be short.", "Energies are from the Fermi level, and states are counted down to −12 eV, or −17 for As 4s. A shell may have gaps between its marks, so its centre is a mean and needn't be a level. Weight in a distant band can pull a mark far out, and the centre too.", "Densities of states are of both spins, and are converged to about 5%, except beside narrow peaks and in dips. Those at the Fermi level are averaged over about 0.1 eV, so beside a steep edge they take in its tail.", "The rest of the states lies in shells that aren't named, such as most elements' outer s, or in no orbital, as between the atoms. Most metals' empty p shells aren't projected on, so their neighbours' counts and shares take in part of that weight.", "The remaining notes are on the crystal's structure and ground state.", "Without a U, r²SCAN can turn an insulating oxide or halide with moments into a metal.", "r²SCAN can give a metal moments that are too large, or that the real one lacks, and can choose the wrong order."], "structure": {"cell": {"a": 5.012, "b": 5.919, "c": 6.826, "alpha": 73.35, "beta": 83.82, "gamma": 69.9}, "sites": [["Ag", "1a", 0, 0, 0], ["Ag", "2i", 0.276, 0.2434, 0.3229], ["As", "2i", 0.3778, 0.3307, 0.7804], ["O", "2i", 0.2052, 0.6266, 0.6639], ["O", "2i", 0.2301, 0.22, 0.0155], ["O", "2i", 0.291, 0.6805, 0.1683], ["O", "2i", 0.3681, 0.1298, 0.6482]], "relaxed_in": "r²SCAN", "starting_structure": "a calculated one from the Open Quantum Materials Database"}, "values": {"filled_shells": {"Ag 4d": {"electrons_per_atom": 9.4, "centre_eV": -3.03, "lower_mark_eV": -5.6, "upper_mark_eV": -1.2}, "As 4s": {"electrons_per_atom": 0.5, "centre_eV": -9.46, "lower_mark_eV": -9.7, "upper_mark_eV": -6.6}, "As 4p": {"electrons_per_atom": 1.2, "centre_eV": -5.58, "lower_mark_eV": -7.0, "upper_mark_eV": -2.6}, "O 2p": {"electrons_per_atom": 4.9, "centre_eV": -3.63, "lower_mark_eV": -7.0, "upper_mark_eV": -1.3}}, "states_at_the_fermi_level_per_eV_per_atom": 0.16, "mean_states_per_eV_per_atom_in_ranges_from_the_fermi_level": {"−1.5 to 0 eV": 0.54, "−0.3 to 0 eV": 0.22, "0 to 0.3 eV": 0.2, "0 to 1.5 eV": 0.15}, "shares_at_the_fermi_level_percent": {"Ag 4d": 47, "O 2p": 46, "As 4p": 1, "the rest": 5}, "states_at_the_fermi_level_per_eV_per_atom_of_its_element": {"Ag 4d": 0.32, "As 4s": 0.004, "As 4p": 0.013, "O 2p": 0.12}}, "ground_state": {"method": "r²SCAN", "program": "our DFT code", "energy_above_hull_meV_per_atom": 40, "magnetic_order": "ferromagnetic"}, "notes_on_the_results": {"notes": ["Within 1.5 eV of the Fermi level the density of states, per eV and atom and averaged over about 0.1 eV, is highest (1.27) at the lower end of that range. Within 1.5 eV of the Fermi level it is lowest (0.000) at the upper end of that range."]}, "run_times": {"this_property": ["Our DFT code, r²SCAN single point with density of states (13 atoms, 336 k-points, 1,680-point k-mesh for the density of states, spin-polarised): 2.2 min on 16 vCPUs (AMD EPYC)."]}}